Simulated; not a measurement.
{"formula": "BaS3", "space_group": "P-42_1m", "property": "point defect", "of": {"defect": "S vacancy", "site": ["S", "4e", 0.1797, 0.6797, 0.4775]}, "method": {"name": "DD-RSH-CAM supercell at one k-point, with the atoms held where r²SCAN+rVV10 left them after a search in PBEsol, and corrected for its size", "program": "VASP 6.6.1, with our DFT code for the band gap and the permittivities, and pydefect 0.10.1 for the correction", "known_error": "Seven anion vacancies' levels were 0.2 eV from measured ones on average."}, "notes": ["The remaining notes are on the crystal's structure and ground state.", "The gap in r²SCAN+rVV10 is typically 20 to 30% too narrow, by our tests."], "caution": "Some of these results are doubtful; see the notes after them.", "structure": {"cell": {"a": 6.874, "c": 4.16}, "sites": [["Ba", "2a", 0, 0, 0], ["S", "2c", 0, 0.5, 0.2069], ["S", "4e", 0.1797, 0.6797, 0.4775]], "relaxed_in": "r²SCAN+rVV10", "starting_structure": "a calculated one from the Materials Project"}, "values": {"host_band_gap_eV": 2.93, "stable_charges": [1, 0], "further_charges_may_be_stable": true, "transition_levels": [{"charges": "+1/0", "above_valence_band_eV": 0.46, "below_conduction_band_eV": 2.47}]}, "ground_state": {"method": "r²SCAN+rVV10", "program": "our DFT code", "energy_above_hull_meV_per_atom": 0, "magnetic_order": "none"}, "notes_on_the_results": {"notes": ["Charges from +2 to −2 were calculated, in a supercell of 48 atoms whose images lie 9.7 Å apart. There, at one mean-value k-point, away from Γ, VASP relaxed nine defect structures with PBEsol, and then, with r²SCAN+rVV10, the best at each charge that the defect held. A relaxation stops, often at its first step in the second functional, once it is predicted to gain under 4 meV more in the first or 8 meV in the second, and that gain is counted. One that runs out of steps may have up to 50 meV left. The size correction (after Kumagai and Oba) uses a static permittivity of 10.1 to 11.8 by axis. Of two sites it is on the one that is lowest at a charge of 0, by 0.03 eV in PBEsol. Its other charges were started only there, and on another site its levels may differ.", "VASP then ran DD-RSH-CAM on three of the defect's structures and on the perfect cell, with the atoms held. Those are the states that were stable in r²SCAN or might become so, and the hybrid hasn't tested any other charge. The valence-band top is the perfect cell's highest level, moved by r²SCAN's step from its k-point to the true top, and the gap of 2.9 eV is DD-RSH-CAM's by our DFT code. DD-RSH-CAM's share of exact exchange falls from 100% at short range to 18% at long range, which is the inverse of the crystal's electronic permittivity, and is half way between at 0.4 Å.", "As the Fermi level rises through the gap, the defect's charge seems to go from +1 to 0. (+1/0) lies 0.46 eV above the valence-band top and 2.47 eV below the conduction-band bottom. No negative state was found to be stable in the gap.", "Counting from the valence-band top, the study from r²SCAN+rVV10's energies, in HSE06's gap of 2.5 eV, has no level in the gap.", "At a charge of 0, its nearest S (at first 2.08 Å away) moves about 0.1 Å inwards. At a charge of +1, with one unpaired electron and 76% of the atoms' spin on two S, its nearest S (at first 2.08 Å away) moves about 0.05 Å inwards.", "At a charge of +1, DD-RSH-CAM leaves a force of 1.1 eV/Å, net of any in the perfect cell, on an atom, so that state might gain up to some tenths of an eV by relaxing.", "The study in r²SCAN has these doubts, which the hybrid hasn't tested. A separate search, for the crystal's doping limits, found this defect lower, with a formation energy at the valence-band top of 0.34 eV at a charge of +1, 2.77 eV at −1, 4.77 eV at −2, 7.02 eV at −3 and 10.20 eV at −4, though perhaps on another site. So a stable charge or a level may be missing or wrong here.", "The remaining notes are on the crystal's structure and ground state.", "Learned potentials relaxed some other structures of this formula and put them higher, and DFT didn't calculate them, so one may still be lower."]}, "run_times": {"this_property": ["Our DFT code, r²SCAN DFPT permittivity and Born charges with their ground state (8 atoms, 72 k-points, further k-points of its own for the field's response): 54 s on 4 vCPUs (Intel Xeon).", "Our DFT code, RPA@r²SCAN dielectric matrix at one q-point with its ground state (8 atoms, 2 k-points, 820 empty bands, 150 eV screening cutoff): 9 s on 16 vCPUs (AMD EPYC).", "Our DFT code, DD-RSH-CAM single point (8 atoms, 54 k-points): 30 s on 16 vCPUs (AMD EPYC).", "Our DFT code, DD-RSH-CAM's screened stand-in single point with band energies (8 atoms, 54 k-points, bands at 1 k-point): 41 s on 16 vCPUs (AMD EPYC).", "Our DFT code, r²SCAN single point, 2 runs (8 atoms): 5 s (48 k-points) and 9 s (192 k-points) on 4 vCPUs (AMD EPYC).", "Our DFT code, r²SCAN single point with band energies, 4 runs (8 atoms): from 6 s (48 k-points, bands at 5 k-points) to 11 s (48 k-points, bands at 54 k-points) on 4 vCPUs (AMD EPYC), summing to 32 s.", "Our DFT code, HSE06 single point with band energies (8 atoms, 54 k-points, bands at 1 k-point): 25 s on 16 vCPUs (AMD EPYC).", "Our DFT code, r²SCAN DFPT Γ-point phonons, permittivity and Born charges with their ground state (8 atoms, 72 k-points, further k-points of its own for the field's response): 16 s on 16 vCPUs (AMD EPYC).", "pydefect, finite-size charge corrections, 12 runs: 2 to 3 s each on 4 vCPUs, summing to 26 s.", "Its runs, timed or not, include those on the perfect crystal, and the semilocal search for the defect's structures."]}}